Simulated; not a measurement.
{"formula": "Cs4ZnP2", "space_group": "R-3m", "property": "refractive index and optical absorption", "method": {"name": "r²SCAN+rVV10 by independent particles, moved to HSE06's gap, without excitons, local fields, phonons or spin–orbit coupling", "program": "dft", "known_error": "In our tests on 54 crystals with direct gaps over 1.2 eV, it missed the refractive index measured below the gap by 3% on average, while Abbe numbers were about a quarter too high, and absorption near the edge was often only half the measured."}, "notes": ["The onsets share the error of HSE06's gap. In our tests on 150 semiconductors to which it gave 1 to 4 eV, HSE06 missed the measured gap by 0.3 eV on average, and was up to about 1 eV too narrow in ionic ones.", "The remaining notes are on the crystal's structure and ground state.", "The gap in r²SCAN+rVV10 is typically 20 to 30% too narrow, by our tests."], "caution": "Some of these results are doubtful; see the notes after them.", "structure": {"cell": {"a": 6.1, "c": 27.211}, "sites": [["Cs", "6c", 0, 0, 0.209], ["Cs", "6c", 0, 0, 0.375], ["Zn", "3a", 0, 0, 0], ["P", "6c", 0, 0, 0.0805]], "relaxed_in": "r²SCAN+rVV10", "starting_structure": "a calculated one, made by putting other elements into a structure from the Materials Project or the Crystallography Open Database and relaxing it with the learned potential PET-OMat"}, "values": {"refractive_index_at_long_wavelengths": 2.26, "electronic_permittivity": 5.1, "refractive_index_at_589_nm": 2.66, "refractive_index_at_589_nm_by_polarisation": {"across c": 2.49, "along c": 2.96}, "birefringence_at_long_wavelengths": 0.271, "birefringence_at_589_nm": 0.463, "abbe_number": null, "onset_of_direct_absorption_at_1_per_μm_eV": 2.23, "onset_above_band_gap_eV": 0.63, "onset_of_direct_absorption_at_10_per_μm_eV": 2.49, "direct_absorption_at_589_nm_per_μm": 0.09, "efficiency_of_an_ideal_solar_cell_0.5_μm_thick_by_direct_absorption_percent": 12.3}, "ground_state": {"method": "r²SCAN+rVV10", "program": "dft", "energy_above_hull_meV_per_atom": 0, "magnetic_order": "none"}, "notes_on_the_results": {"notes": ["Every transition is moved up by 0.47 eV, which makes the least direct gap 1.94 eV, as in HSE06. The band gap in HSE06 is 1.60 eV, and without phonons nothing is absorbed between the two.", "The transition across r²SCAN+rVV10's least direct gap, at Γ, is forbidden or nearly so: its Kane energy 2|p|²/m is under 0.01 eV. The first transition at that point whose mean Kane energy is 1 eV or more lies 0.75 eV higher.", "The polarisations' onsets lie close together: their spread, from where one reaches 1 per μm to where all do, is 0.08 eV.", "Up to 9 eV, the mean ε₂, smoothed by 0.1 eV, has peaks of 3.3 at 2.6 eV, 9.4 at 3.2 eV, 6.7 at 4.1 eV and 5.3 at 6.0 eV.", "Light of 589 nm lies above the direct gap, so the index there is the real part of a complex one, which we haven't tested and which can change fast with the wavelength. The mean index rises by 0.4837 from 656 to 486 nm, for an Abbe number of 3.4, which doesn't count, since the crystal absorbs at or near those wavelengths.", "Sunlight (AM1.5G) offers 25.6 mA/cm² above the band gap of 1.60 eV, of which a film 500 nm thick on a mirror, with no reflection at its front, absorbs 10.5 by direct transitions. With only the radiative loss of a perfect absorber with that gap, a film's efficiency would be 12.3%. With so indirect a gap a real film also absorbs with a phonon's help, as silicon does, and could be far more efficient."]}, "run_times": {"this_property": ["HSE06 single point with band energies (7 atoms, 49 k-points, bands at 3 k-points): 12 s on 16 vCPUs (AMD EPYC).", "r²SCAN+rVV10 single point with independent-particle optics (7 atoms, 64 k-points, 78 bands, k·p interpolation between the k-points): 19 s on 4 vCPUs (Intel Xeon).", "r²SCAN+rVV10 single point with independent-particle optics (7 atoms, 64 k-points, 1 k-point for the optics, 14 empty bands): 16 s on 4 vCPUs (Intel Xeon).", "Together these used 5.5 vCPU-minutes."]}}